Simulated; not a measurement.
{"formula": "Ba2Pd6SbTe", "space_group": "C2/m", "property": "orbital make-up of the electronic states", "method": {"name": "r²SCAN, with Löwdin's projections of the states", "program": "our DFT code", "known_error": "In our tests on 61 crystals, our DFT code and VASP agreed within 0.05 eV on a centre and 1 point on a share nine times in ten, but another choice of orbitals often changes a share by 10 to 60% of itself, and typically moves a centre by 0.1 eV, or by 0.3 for an early metal's d and 0.7 for a metal's p."}, "notes": ["Our DFT code projects the states on free atoms' orbitals, made orthogonal by Löwdin's method, and our own script averages over energy, so counts and shares are approximate.", "A shell's centre is the mean energy of the middle 80% of its filled states, over all its element's atoms, and its marks are the means around their 10% and 90% points. Its count includes its share of the bonds, so a formally empty shell has one too.", "Energies are from the Fermi level, and states are counted down to −12 eV, or −17 for Ba 5p, Sb 5s, Sb 5p, Te 5s and Te 5p. A shell may have gaps between its marks, so its centre is a mean and needn't be a level. Weight in a distant band can pull a mark far out, and the centre too.", "Densities of states are of both spins, and are converged to about 5%, except beside narrow peaks and in dips. Those at the Fermi level are averaged over about 0.1 eV, so beside a steep edge they take in its tail.", "The rest of the states lies in shells that aren't named, such as most elements' outer s, or in no orbital, as between the atoms. Most metals' empty p shells aren't projected on, so their neighbours' counts and shares take in part of that weight.", "The empty d shell of Ba is projected on for the shares, and not for the counts.", "The d shell of Ba is wide enough to take in part of the neighbours' states, so its weight at the Fermi level can be too high.", "These states are calculated without spin–orbit coupling, which would split Ba 5p, Sb 5p and Te 5p."], "values": {"filled_shells": {"Ba 5p": {"electrons_per_atom": 6.0, "centre_eV": -13.8, "lower_mark_eV": -13.9, "upper_mark_eV": -13.5}, "Pd 4d": {"electrons_per_atom": 9.5, "centre_eV": -2.77, "lower_mark_eV": -4.3, "upper_mark_eV": -1.5}, "Sb 5s": {"electrons_per_atom": 1.5, "centre_eV": -10.36, "lower_mark_eV": -10.5, "upper_mark_eV": -6.5}, "Sb 5p": {"electrons_per_atom": 3.7, "centre_eV": -3.5, "lower_mark_eV": -5.8, "upper_mark_eV": -0.6}, "Te 5s": {"electrons_per_atom": 1.7, "centre_eV": -12.64, "lower_mark_eV": -13.4, "upper_mark_eV": -8.5}, "Te 5p": {"electrons_per_atom": 4.5, "centre_eV": -4.32, "lower_mark_eV": -6.5, "upper_mark_eV": -1.0}}, "states_at_the_fermi_level_per_eV_per_atom": 0.33, "mean_states_per_eV_per_atom_in_ranges_from_the_fermi_level": {"−1.5 to 0 eV": 0.53, "−0.3 to 0 eV": 0.38, "0 to 0.3 eV": 0.35, "0 to 1.5 eV": 0.42}, "shares_at_the_fermi_level_percent": {"Pd 4d": 43, "Ba 5d": 15, "Sb 5p": 14, "Te 5p": 7, "Te 5s": 1, "Sb 5s": 1, "the rest": 19}, "states_at_the_fermi_level_per_eV_per_atom_of_its_element": {"Ba 5d": 0.25, "Pd 4d": 0.23, "Sb 5s": 0.032, "Sb 5p": 0.47, "Te 5s": 0.042, "Te 5p": 0.23}}, "structure": {"cell": {"a": 12.878, "b": 5.727, "c": 8.758, "beta": 131.87}, "sites": [["Ba", "4i", 0.2487, 0, 0.7108], ["Pd", "4i", 0.2491, 0, 0.1062], ["Pd", "8j", 0.0207, 0.2506, 0.7736], ["Sb", "2a", 0, 0, 0], ["Te", "2d", 0, 0.5, 0.5]], "relaxed_in": "r²SCAN", "starting_structure": "a calculated one from the Alexandria database"}, "ground_state": {"method": "r²SCAN", "program": "our DFT code", "energy_above_hull_meV_per_atom": 106, "magnetic_order": "none"}, "notes_on_the_results": {"notes": ["Within 1.5 eV of the Fermi level the density of states, per eV and atom and averaged over about 0.1 eV, is highest (1.24) at the lower end of that range. Within 1.5 eV of the Fermi level it is lowest (0.31) at +0.55 eV."]}, "run_times": {"this_property": ["Our DFT code, r²SCAN single point with density of states, 2 runs (10 atoms, 7×7×7 k-mesh, 14×14×14 k-mesh for the density of states): 58 to 73 s each on 16 vCPUs (AMD EPYC).", "Of these, the runs added for the analysis of the shells (methods run: r²SCAN) used 15 vCPU-minutes.", "Of these, the runs added for the analysis of the Fermi level (methods run: r²SCAN) used 19 vCPU-minutes.", "A calculation may also rest on runs that weren't added for it."]}}